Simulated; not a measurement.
{"material": "amorphous SiO₂/largely crystalline HfO₂ with an oxide layer of 50% La and 50% Li", "family": "dipole layers between amorphous silica and largely crystalline hafnia", "design": {"dopant": "La", "codopant": "Li", "share": 50}, "added_cations_1e14_per_cm2": {"La": 3.63, "Li": 3.63}, "method": "Learned potentials made this structure. NEP89 quenched the two films, and PET-MAD relaxed them, and then, with every mass set to 25 u, melted the middle of the stack at 5000 K, held it at 3200 K for 4.5 ps, cooled it to 1400 K in 9 ps and then to 100 K, and relaxed it. r²SCAN at 500 eV (PAW, Γ point, dipole correction) then relaxed it for up to 12 steps, towards 0.12 eV/Å. Atoms tagged 0 stayed where the potentials put them, and those tagged 2 moved as one body. The undoped stacks' and crystalline oxides' values were calculated beforehand in the DFT code, with the same PAW files. A threshold shift is the vacuum step of a blank, which is the same stack with a layer of HfO₂, less this stack's.", "check_against_measurements": "This method missed its check: for six elements, differences between mean shifts were 0.32 V off, where 0.25 was allowed and predicting no change gives 0.44. That supports a large change's direction, and not its size. The other quantities are unchecked. No measured shift was compared for Li.", "limits": "There is no silicon channel, gate metal or fixed charge, and the layer was put at the interface by hand. The potentials have no explicit long-range electrostatics. PET-MAD's energies favour large dipoles more than r²SCAN's do, so it probably exaggerates differences between layers. The slab's free faces can set its gap. The melt's height is fixed by an assumed volume for each oxide, which the added thickness mostly repeats.", "note": "This is one small glass. Its step scatters from glass to glass by 0.6 to 1.2 V, depending on the layer, so only the mean of many is a prediction. A state's shares are as the DFT code divides it among the atoms, and another division would give other shares.", "zero_of_the_shifts": "The blank only adds HfO₂ to HfO₂, which should shift nothing, yet its vacuum step lies 0.26 ± 0.05 V from that of the stack with no layer, for an unknown cause. So the zero of these shifts is unsure by about that much, and those from the blank were mostly more negative than the measured ones.", "threshold_shift_of_all_cells_V": {"mean": -0.989, "standard_error": 0.079, "cells": 128, "mean_from_the_stack_with_no_layer": -0.724}, "r2SCAN": {"vacuum_step_hafnia_less_silica_eV": 0.511, "slab_gap_eV": 3.449, "highest_filled_state_shares": {"O": 0.95, "Si": 0.0, "Hf": 0.05, "La": 0.0, "Li": 0.0}, "lowest_empty_state_shares": {"O": 0.64, "Si": 0.14, "Hf": 0.08, "La": 0.11, "Li": 0.04}, "threshold_shift_V": -1.682, "largest_force_left_eV_per_angstrom": 0.101, "dopants": {"La": {"effective_coordination_number": 4.88, "oxygen_bond_angstrom": 2.371, "share_of_its_oxygens_on_Si": 0.24, "share_of_its_oxygens_on_Hf": 0.76}, "Li": {"effective_coordination_number": 2.82, "oxygen_bond_angstrom": 1.928, "share_of_its_oxygens_on_Si": 0.46, "share_of_its_oxygens_on_Hf": 0.54}}, "Si_O_Si_bridges": 43, "oxygens_on_one_Si": 11, "O_O_bonds": 0}, "structure_from_the_learned_potentials": {"cell_angstrom": [10.5, 10.5, 28.0], "elements": "O O O O O Si Si O O O O O O O Si O O Si O O O Si Si Si Si O O Si O O O Si O Si O O O O O O O Si O O O Si O Si O O Si Si O O Si O Si O O Si Si O O O Si O Si O O Si O Si Hf Hf Hf Hf Hf O O O O Hf O O Hf O Hf Hf Hf O O O O Hf O Hf O O O O O O O O O O O O O O O Hf Hf O Hf O Hf O O O Hf O Hf O O O O Hf O Hf O Hf Hf Hf O O O O O O O O O Hf La La Li O O O Li Li La Li La O O O O O", "tags": "1110111100111110000111101000101100000110110110000100000100101100011000012121212121222121221112221112222122112112122122121111221111112122122122111111111111111111", "positions_angstrom": [[9.055, 7.688, 14.279], [8.176, 9.052, 16.158], [2.156, 5.008, 9.96], [6.349, 4.383, 5.603], [7.015, 8.805, 9.304], [9.332, 6.588, 13.099], [2.863, 6.294, 10.701], [6.02, 4.89, 11.395], [3.03, 7.819, 5.955], [0.044, 4.913, 8.333], [10.264, 0.324, 9.79], [2.847, 6.285, 12.312], [7.861, 9.744, 11.643], [8.63, 5.22, 13.526], [8.942, 7.605, 15.948], [4.617, 9.996, 6.123], [5.6, 1.878, 5.609], [1.66, 4.864, 8.39], [2.139, 3.711, 7.357], [0.418, 6.26, 12.925], [6.565, 7.493, 11.342], [1.859, 6.77, 13.533], [2.459, 8.904, 9.242], [7.954, 4.515, 5.867], [5.922, 6.259, 10.505], [3.749, 8.804, 8.304], [10.024, 2.492, 7.289], [2.183, 3.877, 5.736], [9.494, 2.934, 9.656], [4.959, 3.397, 7.682], [2.724, 10.211, 10.138], [10.439, 1.82, 10.377], [3.728, 3.622, 5.306], [8.817, 10.15, 6.003], [9.662, 0.844, 5.271], [1.021, 2.878, 5.141], [1.15, 9.013, 8.302], [5.812, 2.191, 12.09], [6.566, 6.28, 9.02], [2.187, 6.271, 7.794], [4.354, 6.499, 10.21], [6.574, 3.312, 11.261], [5.723, 0.973, 8.082], [9.45, 8.429, 9.724], [2.055, 7.662, 10.253], [6.803, 7.678, 8.154], [1.872, 5.429, 5.328], [10.202, 9.527, 8.786], [5.679, 7.827, 6.985], [8.09, 3.44, 11.686], [5.149, 3.364, 6.055], [10.038, 2.383, 5.661], [9.385, 9.998, 7.504], [8.171, 4.303, 7.482], [5.798, 0.552, 6.5], [6.487, 2.93, 9.681], [9.48, 3.697, 8.231], [8.848, 3.365, 5.121], [10.359, 1.938, 12.005], [4.233, 8.568, 6.79], [7.97, 8.395, 10.733], [1.501, 2.16, 9.998], [7.244, 10.468, 6.12], [8.555, 5.945, 5.35], [9.135, 7.288, 6.07], [4.07, 1.93, 9.834], [5.281, 2.327, 8.829], [8.223, 7.359, 7.429], [0.26, 7.228, 6.248], [1.817, 6.752, 6.283], [8.934, 8.699, 5.268], [2.75, 1.302, 10.53], [1.013, 1.348, 22.443], [8.676, 5.018, 18.171], [3.608, 3.098, 21.358], [3.904, 8.28, 18.336], [8.856, 6.598, 21.335], [6.698, 4.606, 18.207], [2.491, 4.847, 21.062], [8.97, 6.829, 19.159], [7.736, 4.849, 21.05], [1.905, 6.258, 16.93], [4.979, 3.102, 22.831], [7.421, 10.092, 22.868], [6.273, 1.346, 22.454], [3.954, 5.916, 17.021], [3.609, 6.6, 21.355], [9.263, 3.25, 13.234], [8.854, 10.098, 21.334], [2.165, 3.096, 22.879], [2.316, 5.938, 14.832], [5.68, 0.644, 16.884], [5.875, 8.564, 18.085], [6.273, 4.848, 22.451], [10.223, 3.098, 22.81], [1.017, 4.846, 22.445], [0.314, 0.19, 14.491], [8.382, 1.153, 17.217], [3.167, 2.924, 14.358], [5.018, 1.354, 20.873], [5.018, 8.348, 20.871], [7.422, 6.598, 22.866], [2.164, 6.598, 22.872], [9.078, 3.112, 19.137], [7.737, 8.347, 21.047], [10.265, 1.351, 20.853], [3.675, 3.221, 19.266], [0.472, 3.062, 14.434], [10.266, 8.352, 20.855], [8.159, 2.044, 14.198], [0.167, 5.305, 17.457], [6.275, 8.346, 22.45], [3.918, 4.432, 15.378], [7.421, 3.099, 22.868], [1.017, 8.349, 22.442], [4.141, 6.57, 19.346], [3.606, 10.101, 21.354], [4.977, 10.101, 22.826], [8.884, 3.815, 16.466], [2.162, 10.099, 22.875], [1.398, 9.431, 15.653], [2.204, 4.204, 16.683], [7.155, 10.042, 17.588], [0.028, 7.819, 16.447], [10.224, 6.599, 22.809], [4.977, 6.6, 22.831], [2.862, 8.332, 16.589], [4.766, 4.752, 18.595], [0.534, 9.984, 17.864], [10.463, 8.278, 18.772], [4.662, 3.329, 16.916], [0.361, 3.523, 16.422], [8.854, 3.099, 21.335], [1.862, 1.577, 13.882], [2.49, 1.35, 21.06], [10.266, 4.846, 20.857], [2.855, 1.192, 12.135], [2.492, 8.352, 21.062], [5.016, 4.853, 20.872], [0.83, 2.015, 17.574], [10.221, 10.104, 22.808], [7.737, 1.348, 21.056], [3.519, 10.026, 19.135], [9.786, 1.244, 18.611], [5.53, 0.01, 11.864], [6.825, 2.847, 16.127], [6.486, 7.804, 19.64], [1.735, 8.314, 13.952], [6.067, 10.245, 13.878], [8.226, 6.393, 16.595], [4.806, 0.026, 15.256], [0.028, 7.188, 10.583], [8.434, 10.274, 13.923], [6.672, 5.22, 13.386], [3.327, 1.516, 17.865], [1.675, 7.344, 18.648], [2.777, 0.4, 15.328], [8.961, 7.27, 11.683], [5.74, 4.462, 14.704], [8.707, 9.948, 19.165]]}, "structure_after_r2SCAN": {"cell_angstrom": [10.5, 10.5, 28.0], "elements": "O O O O O Si Si O O O O O O O Si O O Si O O O Si Si Si Si O O Si O O O Si O Si O O O O O O O Si O O O Si O Si O O Si Si O O Si O Si O O Si Si O O O Si O Si O O Si O Si Hf Hf Hf Hf Hf O O O O Hf O O Hf O Hf Hf Hf O O O O Hf O Hf O O O O O O O O O O O O O O O Hf Hf O Hf O Hf O O O Hf O Hf O O O O Hf O Hf O Hf Hf Hf O O O O O O O O O Hf La La Li O O O Li Li La Li La O O O O O", "tags": "1110111100111110000111101000101100000110110110000100000100101100011000012121212121222121221112221112222122112112122122121111221111112122122122111111111111111111", "positions_angstrom": [[9.139, 7.71, 14.222], [8.345, 9.069, 16.125], [2.155, 5.028, 9.96], [6.349, 4.383, 5.603], [7.031, 8.809, 9.283], [9.428, 6.614, 13.051], [2.89, 6.314, 10.68], [6.002, 4.888, 11.352], [3.03, 7.819, 5.955], [0.044, 4.913, 8.333], [10.28, 0.336, 9.755], [2.966, 6.366, 12.285], [7.877, 9.733, 11.639], [8.829, 5.218, 13.521], [9.075, 7.612, 15.891], [4.617, 9.996, 6.123], [5.6, 1.878, 5.609], [1.66, 4.864, 8.39], [2.139, 3.711, 7.357], [0.527, 6.444, 12.77], [6.537, 7.502, 11.307], [1.958, 6.878, 13.491], [2.459, 8.93, 9.239], [7.954, 4.515, 5.867], [5.916, 6.255, 10.477], [3.749, 8.804, 8.304], [10.024, 2.492, 7.289], [2.183, 3.877, 5.736], [9.487, 2.936, 9.652], [4.959, 3.397, 7.682], [2.718, 10.255, 10.094], [10.437, 1.819, 10.365], [3.728, 3.622, 5.306], [8.817, 10.15, 6.003], [9.662, 0.844, 5.271], [1.021, 2.878, 5.141], [1.15, 9.013, 8.302], [5.816, 2.191, 12.067], [6.585, 6.275, 9.001], [2.187, 6.271, 7.794], [4.359, 6.491, 10.114], [6.59, 3.318, 11.262], [5.723, 0.973, 8.082], [9.462, 8.437, 9.733], [2.085, 7.692, 10.252], [6.803, 7.678, 8.154], [1.872, 5.429, 5.328], [10.202, 9.527, 8.786], [5.679, 7.827, 6.985], [8.092, 3.5, 11.718], [5.149, 3.364, 6.055], [10.038, 2.383, 5.661], [9.385, 9.998, 7.504], [8.171, 4.303, 7.482], [5.798, 0.552, 6.5], [6.522, 2.923, 9.674], [9.48, 3.697, 8.231], [8.848, 3.365, 5.121], [10.3, 1.878, 11.976], [4.233, 8.568, 6.79], [7.963, 8.392, 10.726], [1.503, 2.188, 10.029], [7.244, 10.468, 6.12], [8.555, 5.945, 5.35], [9.135, 7.288, 6.07], [4.061, 1.98, 9.812], [5.3, 2.333, 8.838], [8.223, 7.359, 7.429], [0.26, 7.228, 6.248], [1.817, 6.752, 6.283], [8.934, 8.699, 5.268], [2.769, 1.328, 10.532], [1.253, 1.347, 22.362], [8.837, 5.028, 18.092], [3.847, 3.097, 21.277], [4.078, 8.266, 18.243], [9.095, 6.597, 21.254], [6.866, 4.585, 18.128], [2.731, 4.846, 20.981], [9.169, 6.837, 19.069], [7.976, 4.848, 20.969], [2.037, 6.271, 16.842], [5.218, 3.101, 22.75], [7.66, 10.091, 22.787], [6.512, 1.345, 22.373], [4.103, 5.954, 16.918], [3.848, 6.599, 21.274], [9.341, 3.23, 13.222], [9.093, 10.097, 21.253], [2.404, 3.094, 22.798], [2.371, 5.965, 14.752], [5.848, 0.65, 16.872], [6.068, 8.563, 18.023], [6.512, 4.847, 22.37], [10.462, 3.096, 22.729], [1.257, 4.844, 22.364], [0.431, 0.227, 14.516], [8.529, 1.171, 17.199], [3.287, 2.976, 14.28], [5.257, 1.353, 20.792], [5.258, 8.347, 20.79], [7.661, 6.597, 22.785], [2.403, 6.597, 22.79], [9.281, 3.124, 19.056], [7.977, 8.346, 20.966], [10.504, 1.35, 20.772], [3.87, 3.251, 19.193], [0.584, 3.07, 14.37], [10.505, 8.351, 20.774], [8.247, 2.024, 14.18], [0.319, 5.313, 17.396], [6.514, 8.344, 22.369], [4.072, 4.476, 15.295], [7.66, 3.098, 22.787], [1.256, 8.348, 22.361], [4.327, 6.571, 19.256], [3.846, 10.1, 21.273], [5.216, 10.1, 22.745], [9.042, 3.825, 16.396], [2.402, 10.097, 22.794], [1.518, 9.509, 15.735], [2.354, 4.232, 16.602], [7.331, 10.051, 17.564], [0.162, 7.782, 16.365], [10.463, 6.598, 22.728], [5.217, 6.598, 22.75], [3.044, 8.375, 16.5], [4.936, 4.773, 18.498], [0.738, 9.959, 17.67], [10.614, 8.286, 18.699], [4.796, 3.362, 16.817], [0.523, 3.537, 16.372], [9.094, 3.098, 21.254], [1.999, 1.596, 13.909], [2.729, 1.349, 20.979], [10.505, 4.845, 20.776], [2.907, 1.176, 12.126], [2.732, 8.35, 20.98], [5.255, 4.852, 20.791], [1.006, 2.021, 17.511], [10.461, 10.103, 22.727], [7.976, 1.346, 20.975], [3.716, 10.011, 19.054], [9.97, 1.283, 18.55], [5.529, -0.019, 11.986], [6.962, 2.848, 16.11], [6.672, 7.782, 19.575], [1.875, 8.404, 13.931], [6.191, 10.214, 13.936], [8.34, 6.396, 16.528], [4.929, -0.058, 15.329], [0.086, 7.286, 10.707], [8.603, 10.278, 13.891], [6.843, 5.25, 13.33], [3.515, 1.52, 17.85], [1.844, 7.385, 18.55], [2.911, 0.483, 15.373], [8.917, 7.23, 11.649], [5.889, 4.48, 14.615], [8.989, 9.923, 19.075]]}, "run_times": ["melt and quench of 2 cells with the learned potential PET-MAD, 64 runs (160 atoms): 3,018 to 5,734 s each on 4 vCPUs (AMD EPYC, Intel Xeon).", "r²SCAN relaxation, 128 runs (160 atoms): 147 to 932 s each on 16 vCPUs (AMD EPYC, Intel Xeon).", "HSE06 single point, 4 runs (160 atoms): 391 to 880 s each on 16 vCPUs (AMD EPYC, Intel Xeon)."]}